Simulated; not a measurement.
{"formula": "Sr2Ag12Ga5", "space_group": "R-3m", "property": "orbital make-up of the electronic states", "method": {"name": "r²SCAN, with Löwdin's projections of the states", "program": "our DFT code", "known_error": "In our tests on 61 crystals, our DFT code and VASP agreed within 0.05 eV on a centre and 1 point on a share nine times in ten, but another choice of orbitals often changes a share by 10 to 60% of itself, and typically moves a centre by 0.1 eV, or by 0.3 for an early metal's d and 0.7 for a metal's p."}, "notes": ["Our DFT code projects the states on free atoms' orbitals, made orthogonal by Löwdin's method, and our own script averages over energy, so counts and shares are approximate.", "A shell's centre is the mean energy of the middle 80% of its filled states, over all its element's atoms, and its marks are the means around their 10% and 90% points. Its count includes its share of the bonds, so a formally empty shell has one too.", "Energies are from the Fermi level, and states are counted down to −12 eV, or −17 for Ga 4s and Ga 4p. A shell may have gaps between its marks, so its centre is a mean and needn't be a level. Weight in a distant band can pull a mark far out, and the centre too.", "Densities of states are of both spins, and are converged to about 5%, except beside narrow peaks and in dips. Those at the Fermi level are averaged over about 0.1 eV, so beside a steep edge they take in its tail.", "The rest of the states lies in shells that aren't named, such as most elements' outer s, or in no orbital, as between the atoms. Most metals' empty p shells aren't projected on, so their neighbours' counts and shares take in part of that weight.", "The empty d shell of Sr is projected on for the shares, and not for the counts.", "The d shell of Sr is wide enough to take in part of the neighbours' states, so its weight at the Fermi level can be too high."], "structure": {"cell": {"a": 9.582, "c": 13.886}, "sites": [["Sr", "6c", 0, 0, 0.3419], ["Ag", "18f", 0.2995, 0, 0], ["Ag", "18h", 0.1625, 0.8375, 0.1815], ["Ga", "6c", 0, 0, 0.0919], ["Ga", "9d", 0.5, 0, 0.5]], "relaxed_in": "r²SCAN", "starting_structure": "a calculated one from the Alexandria database"}, "values": {"filled_shells": {"Ag 4d": {"electrons_per_atom": 9.8, "centre_eV": -5.07, "lower_mark_eV": -6.2, "upper_mark_eV": -3.9}, "Ga 4s": {"electrons_per_atom": 1.3, "centre_eV": -6.41, "lower_mark_eV": -9.3, "upper_mark_eV": -1.7}, "Ga 4p": {"electrons_per_atom": 2.6, "centre_eV": -3.3, "lower_mark_eV": -7.2, "upper_mark_eV": -0.5}}, "states_at_the_fermi_level_per_eV_per_atom": 0.26, "mean_states_per_eV_per_atom_in_ranges_from_the_fermi_level": {"−1.5 to 0 eV": 0.33, "−0.3 to 0 eV": 0.29, "0 to 0.3 eV": 0.31, "0 to 1.5 eV": 0.32}, "shares_at_the_fermi_level_percent": {"Ga 4p": 30, "Sr 4d": 19, "Ag 4d": 10, "Ga 4s": 7, "the rest": 34}, "states_at_the_fermi_level_per_eV_per_atom_of_its_element": {"Sr 4d": 0.48, "Ag 4d": 0.041, "Ga 4s": 0.069, "Ga 4p": 0.29}}, "ground_state": {"method": "r²SCAN", "program": "our DFT code", "energy_above_hull_meV_per_atom": 52, "magnetic_order": "none"}, "notes_on_the_results": {"notes": ["Within 1.5 eV of the Fermi level the density of states, per eV and atom and averaged over about 0.1 eV, is highest (0.39) at +1.10 eV. Within 1.5 eV of the Fermi level it is lowest (0.25) at +1.45 eV."]}, "run_times": {"this_property": ["Our DFT code, r²SCAN single point with density of states, 2 runs (19 atoms, 5×5×5 k-mesh, 9×9×9 k-mesh for the density of states): 36 to 97 s each on 16 vCPUs.", "Of these, the runs added for the analysis of the shells (methods run: r²SCAN) used 26 vCPU-minutes.", "Of these, the runs added for the analysis of the Fermi level (methods run: r²SCAN) used 9.6 vCPU-minutes.", "A calculation may also rest on runs that weren't added for it."]}}